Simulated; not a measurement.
{"material": "Fd-3m MgCu₂(100) on Pm-3m NdZn(100)", "family": "joints between two conductors", "design": {"substrate": "NdZn", "film": "MgCu2", "fit": 1}, "method": "One abrupt interface between two stoichiometric slabs in vacuum, at 0 K, with the film strained to the substrate. Indices are on the axes of each space group's standard setting. Each crystal was relaxed beforehand in r²SCAN+rVV10 in VASP. The learned potential PET-MAD ranked its faces and endings, and with D3 chose the arrangement, and but for magnetic metals and some other magnets set the film's thinning and inner displacements and each slab's far face, which DFT holds as they are. r²SCAN+rVV10 in our DFT code (PAW, 480 eV, dipole correction) relaxed up to 6 Å on each side of the interface, and the same atoms of each slab alone, for up to three pairs of endings. The values are those of the pair with the highest work of separation less the cost of its two cuts, which is the potential's less what the bare slabs gain in DFT.", "check_against_measurements": {"summary": "The works were compared with published values for 30 pairs. The 6 pairs of solid elements, whose values rest on estimated surface energies, were 0.27 J/m² off (root mean square), but the 24 of a metal on a carbide, nitride or boride, mostly measured as liquid drops and then raised by 28% (the median by which the solid metals' calculated surface energies exceed their liquids' measured surface tensions), were 1.3 J/m² too high on average, and their differences hardly beat predicting none (1.15 against 1.26 J/m²). The work functions of 41 faces, nearly all of elements, were 0.31 eV off, and 0.11 eV too low on average. Works between other compounds, and the distance, are unchecked. About a fifth of the library was added after this comparison: most of its magnets, ordered alloys and semimetals, every crystal of over 24 atoms, and those with Pr, Nd or a noble gas.", "properties": {"work of separation": {"bar": "missed, with an error in a change of 1.18 J/m², against a bar of 0.45 and 1.44 for predicting no change", "least_change_taken_as_resolved": "1.45 J/m²"}, "contact potential": {"bar": "missed, with an error in a change of 0.41 eV, against a bar of 0.30 and 0.82 for predicting no change", "least_change_taken_as_resolved": "0.45 eV"}}}, "warnings": ["The 4f electrons of Nd are held in the core, as for a trivalent atom, by pslibrary's PAW files with an added f projector that was set by agreement with VASP.", "Nothing tests how far the two crystals would react in time, or whether this interface could be grown. Other faces, endings or oxygen contents can give very different values."], "caution": "Some of these results are doubtful; see the notes after them.", "substrate": {"formula": "NdZn", "space_group": "Pm-3m", "lattice_lengths_A": [3.652, 3.652, 3.652], "face": "(100)", "cells_in_the_ending": 1, "outer_planes_before_relaxing": "Zn, Nd at 1.8 Å", "on_the_relaxed_bare_face": "each element's outermost atom lies at a depth of 0.0 Å for Zn and 1.4 Å for Nd", "bare_work_function_eV": 4.04}, "film": {"formula": "MgCu2", "space_group": "Fd-3m", "lattice_lengths_A": [6.94, 6.94, 6.94], "face": "(100)", "cells_in_the_ending": 1, "outer_planes_before_relaxing": "Cu₂, Mg at 0.9 Å, Cu₂ at 1.7 Å, Mg at 2.6 Å", "on_the_relaxed_bare_face": "each element's outermost atom lies at a depth of 0.0 Å for Cu and 0.6 Å for Mg", "note": "The lattice lengths are the unstrained crystal's, and the bare levels the strained film's.", "bare_work_function_eV": 4.29}, "fit": "5 cells of MgCu₂(100) on 9 of NdZn(100), with [031] along [010], in 120.0 Å² and 177 atoms; the film is strained by −0.1% and −0.1% in the plane and +0.3% along its normal", "values": {"work_of_separation_J_per_m2": 2.76, "shortest_distance_across_A": 2.31, "contact_potential_eV": 0.26}, "standard_errors": {}, "definitions": {"work_of_separation_J_per_m2": "The energy to part the interface into two relaxed slabs, with the film still strained.", "shortest_distance_across_A": "The shortest distance between an atom of the substrate and one of the film.", "contact_potential_eV": "The film's work function less the substrate's, on the bare faces that join."}, "search": ["the learned potential PET-MAD, with D3's dispersion, relaxed 32 placings of 4 pairs of endings, and has a work of separation of 2.93 J/m² for this one", "NdZn ends, before relaxing and in one cell of its face, in Zn, Nd at 1.8 Å", "MgCu₂ ends, before relaxing and in one cell of its face, in Cu₂, Mg at 0.9 Å, Cu₂ at 1.7 Å, Mg at 2.6 Å", "the potential has no spin, and was given La in place of Nd"], "other_endings": ["in the same DFT with MgCu₂ ending in Mg, Cu₂ at 0.9 Å, Mg at 1.7 Å, Cu₂ at 2.6 Å, which ranks 0.41 J/m² behind: contact potential −0.34 eV and work of separation 2.35 J/m², with a bare work function of 3.70 eV for MgCu₂ and Cu–Zn nearest across (its joined cell's furthest atom, of Zn, moved 2.19 Å; less sure, for a rearranged joined cell and a slab that may have changed form)", "in the same DFT with NdZn ending in Nd, Zn at 1.8 Å, which ranks 0.49 J/m² behind: contact potential +1.27 eV and work of separation 2.26 J/m², with a bare work function of 3.02 eV for NdZn and Cu–Nd nearest across (its joined cell's furthest atom, of Nd, moved 1.27 Å; less sure, for a rearranged joined cell)"], "bonding": "shortest distance across 2.31 Å (Cu–Zn, the film's atom first); contacts within 1.17 times their covalent radii and 0.7 Å of both atoms' shortest: Cu–Zn 27.5 per nm² at 2.31–2.90 Å, Mg–Zn 10.8 per nm² at 2.56–3.05 Å, Cu–Nd 4.2 per nm² at 2.86–3.11 Å", "structure": {"cell_A": [[10.956, 0.0, 0.0], [0.0, 10.956, 0.0], [0.0, 0.0, 38.4]], "symbols": "Nd Zn Nd Zn Nd Zn Nd Zn Nd Zn Nd Zn Nd Zn Nd Zn Nd Zn Nd Zn Nd Zn Nd Zn Nd Zn Nd Zn Nd Zn Nd Zn Nd Zn Nd Zn Nd Zn Nd Zn Nd Zn Nd Zn Nd Zn Nd Zn Nd Zn Nd Zn Nd Zn Nd Zn Nd Zn Nd Zn Nd Zn Nd Zn Nd Zn Nd Zn Nd Zn Nd Zn Mg Cu Cu Mg Cu Cu Mg Cu Cu Mg Cu Cu Mg Cu Cu Mg Cu Cu Mg Cu Cu Mg Cu Cu Mg Cu Cu Mg Cu Cu Mg Cu Cu Mg Cu Cu Mg Cu Cu Mg Cu Cu Mg Cu Cu Mg Cu Cu Mg Cu Cu Mg Cu Cu Mg Cu Cu Mg Cu Cu Mg Cu Cu Mg Cu Cu Mg Cu Cu Mg Cu Cu Mg Cu Cu Mg Cu Cu Mg Cu Cu Mg Cu Cu Mg Cu Cu Mg Cu Cu Mg Cu Cu Mg Cu Cu Mg Cu Cu Mg Cu Cu Mg Cu Cu", "substrate_atoms": 72, "positions_from_the_learned_potential_A": [[0.0, 10.95, 6.59], [1.83, 1.82, 8.33], [10.95, 10.95, 10.32], [1.83, 1.83, 12.19], [0.0, 0.0, 14.02], [1.79, 1.69, 15.84], [10.48, 10.49, 17.8], [0.97, 0.51, 20.24], [0.0, 3.64, 6.59], [1.83, 5.47, 8.33], [10.95, 3.65, 10.32], [1.83, 5.48, 12.19], [0.0, 3.65, 14.02], [1.85, 5.44, 15.75], [0.54, 3.51, 17.88], [2.85, 6.78, 20.07], [0.0, 7.3, 6.59], [1.83, 9.12, 8.33], [10.95, 7.3, 10.32], [1.83, 9.13, 12.19], [0.0, 7.3, 14.02], [1.67, 9.36, 15.98], [0.18, 6.72, 17.92], [1.75, 9.04, 19.25], [3.66, 10.95, 6.59], [5.48, 1.82, 8.33], [3.65, 10.95, 10.32], [5.48, 1.83, 12.19], [3.65, 0.0, 14.02], [5.38, 1.94, 15.91], [3.45, 0.37, 18.05], [5.21, 2.44, 20.13], [3.66, 3.64, 6.59], [5.48, 5.47, 8.33], [3.65, 3.65, 10.32], [5.48, 5.48, 12.19], [3.65, 3.65, 14.02], [5.65, 5.57, 16.09], [3.5, 3.88, 17.91], [5.28, 5.89, 18.99], [3.66, 7.3, 6.59], [5.48, 9.12, 8.33], [3.65, 7.3, 10.32], [5.48, 9.13, 12.19], [3.65, 7.3, 14.02], [6.0, 9.18, 16.2], [3.68, 7.62, 17.2], [5.75, 8.97, 18.85], [7.31, 10.95, 6.59], [9.13, 1.82, 8.33], [7.3, 10.95, 10.32], [9.13, 1.83, 12.19], [7.3, 0.0, 14.02], [9.23, 1.96, 16.15], [7.03, 0.54, 18.06], [9.47, 2.03, 19.11], [7.31, 3.64, 6.59], [9.13, 5.47, 8.33], [7.3, 3.65, 10.32], [9.13, 5.48, 12.19], [7.3, 3.65, 14.02], [9.19, 5.32, 15.88], [7.34, 3.79, 17.93], [9.55, 4.81, 20.08], [7.31, 7.3, 6.59], [9.13, 9.12, 8.33], [7.3, 7.3, 10.32], [9.13, 9.13, 12.19], [7.3, 7.3, 14.02], [8.93, 9.03, 15.81], [7.94, 7.16, 18.08], [7.79, 9.29, 20.25], [7.4, 3.72, 31.81], [0.27, 1.54, 31.04], [10.15, 3.7, 31.04], [8.49, 1.52, 30.16], [6.3, 3.17, 29.32], [8.5, 4.26, 29.33], [10.69, 2.62, 28.45], [7.95, 2.62, 27.6], [9.05, 0.42, 27.6], [9.59, 4.81, 26.73], [9.59, 2.07, 25.89], [7.4, 0.98, 25.89], [7.4, 3.72, 25.01], [0.27, 1.53, 24.17], [10.14, 3.71, 24.14], [8.49, 1.53, 23.29], [6.27, 3.22, 22.43], [8.48, 4.24, 22.4], [10.71, 2.66, 21.52], [7.77, 2.54, 20.7], [9.04, 0.4, 20.74], [9.59, 10.29, 31.81], [2.46, 8.12, 31.04], [1.39, 10.28, 31.04], [10.69, 8.1, 30.16], [8.49, 9.74, 29.32], [10.69, 10.84, 29.33], [1.92, 9.19, 28.45], [10.14, 9.2, 27.6], [0.28, 7.0, 27.6], [0.83, 0.43, 26.73], [0.83, 8.65, 25.89], [9.59, 7.55, 25.89], [9.59, 10.3, 25.04], [2.48, 8.06, 24.19], [1.37, 10.3, 24.21], [10.66, 8.08, 23.37], [8.57, 9.73, 22.52], [10.7, 10.84, 22.45], [1.87, 9.18, 21.84], [10.3, 9.2, 20.59], [0.3, 7.05, 20.78], [3.02, 1.52, 31.81], [6.84, 10.31, 31.04], [5.77, 1.51, 31.04], [4.11, 10.29, 30.16], [1.92, 0.98, 29.32], [4.12, 2.07, 29.33], [6.3, 0.43, 28.45], [3.57, 0.43, 27.6], [4.66, 9.19, 27.6], [5.21, 2.62, 26.73], [5.21, 10.84, 25.89], [3.02, 9.74, 25.89], [3.02, 1.54, 25.03], [6.86, 10.31, 24.19], [5.76, 1.54, 24.14], [4.13, 10.27, 23.36], [1.93, 1.04, 22.5], [4.1, 2.1, 22.43], [6.29, 0.34, 21.55], [3.58, 0.32, 20.88], [4.12, 8.98, 20.52], [5.21, 8.1, 31.81], [9.04, 5.92, 31.04], [7.96, 8.09, 31.04], [6.3, 5.9, 30.16], [4.11, 7.55, 29.32], [6.31, 8.64, 29.33], [8.5, 7.0, 28.45], [5.76, 7.0, 27.6], [6.86, 4.81, 27.6], [7.4, 9.19, 26.73], [7.4, 6.45, 25.89], [5.21, 5.36, 25.89], [5.21, 8.08, 25.03], [9.05, 5.89, 24.14], [7.94, 8.09, 24.17], [6.31, 5.92, 23.26], [4.15, 7.5, 22.42], [6.27, 8.73, 22.48], [8.58, 6.99, 21.59], [6.01, 7.26, 20.71], [6.89, 4.93, 20.66], [0.83, 5.91, 31.81], [4.65, 3.73, 31.04], [3.58, 5.89, 31.04], [1.92, 3.71, 30.16], [10.69, 5.36, 29.32], [1.92, 6.45, 29.33], [4.11, 4.81, 28.45], [1.37, 4.81, 27.6], [2.47, 2.62, 27.6], [3.02, 7.0, 26.73], [3.02, 4.26, 25.89], [0.83, 3.17, 25.89], [0.84, 5.88, 25.02], [4.66, 3.72, 24.16], [3.58, 5.89, 24.16], [1.94, 3.72, 23.26], [10.71, 5.32, 22.4], [1.95, 6.39, 22.44], [4.13, 4.76, 21.44], [1.37, 4.77, 20.53], [2.51, 2.57, 20.51]], "relaxed_positions_A": [[0.0, 10.95, 6.59], [1.83, 1.82, 8.33], [10.95, 10.95, 10.32], [1.83, 1.83, 12.19], [0.0, 0.0, 14.02], [1.83, 1.75, 15.75], [10.76, 10.7, 17.57], [0.99, 0.53, 20.13], [0.0, 3.64, 6.59], [1.83, 5.47, 8.33], [10.95, 3.65, 10.32], [1.83, 5.48, 12.19], [0.0, 3.65, 14.02], [1.82, 5.49, 15.71], [0.29, 3.58, 17.66], [2.79, 6.79, 20.08], [0.0, 7.3, 6.59], [1.83, 9.12, 8.33], [10.95, 7.3, 10.32], [1.83, 9.13, 12.19], [0.0, 7.3, 14.02], [1.77, 9.24, 15.83], [0.17, 7.03, 17.77], [1.8, 9.12, 19.2], [3.66, 10.95, 6.59], [5.48, 1.82, 8.33], [3.65, 10.95, 10.32], [5.48, 1.83, 12.19], [3.65, 0.0, 14.02], [5.42, 1.96, 15.91], [3.56, 0.26, 17.8], [5.21, 2.48, 19.93], [3.66, 3.64, 6.59], [5.48, 5.47, 8.33], [3.65, 3.65, 10.32], [5.48, 5.48, 12.19], [3.65, 3.65, 14.02], [5.52, 5.48, 15.99], [3.42, 3.8, 17.75], [5.24, 5.64, 18.94], [3.66, 7.3, 6.59], [5.48, 9.12, 8.33], [3.65, 7.3, 10.32], [5.48, 9.13, 12.19], [3.65, 7.3, 14.02], [5.79, 9.17, 16.07], [3.66, 7.51, 17.36], [5.71, 9.07, 18.86], [7.31, 10.95, 6.59], [9.13, 1.82, 8.33], [7.3, 10.95, 10.32], [9.13, 1.83, 12.19], [7.3, 0.0, 14.02], [9.17, 1.93, 15.95], [7.29, 0.29, 17.81], [9.45, 2.02, 19.04], [7.31, 3.64, 6.59], [9.13, 5.47, 8.33], [7.3, 3.65, 10.32], [9.13, 5.48, 12.19], [7.3, 3.65, 14.02], [9.22, 5.39, 15.8], [7.33, 3.76, 17.76], [9.52, 4.8, 19.92], [7.31, 7.3, 6.59], [9.13, 9.12, 8.33], [7.3, 7.3, 10.32], [9.13, 9.13, 12.19], [7.3, 7.3, 14.02], [8.99, 9.08, 15.8], [7.68, 7.13, 17.86], [7.87, 9.19, 20.06], [7.38, 3.67, 31.71], [0.25, 1.5, 30.94], [10.13, 3.66, 30.94], [8.47, 1.48, 30.06], [6.28, 3.12, 29.23], [8.47, 4.22, 29.23], [10.66, 2.57, 28.35], [7.92, 2.58, 27.5], [9.02, 0.38, 27.5], [9.57, 4.76, 26.63], [9.57, 2.03, 25.79], [7.38, 0.93, 25.79], [7.37, 3.67, 24.88], [0.25, 1.5, 24.06], [10.11, 3.67, 24.02], [8.45, 1.48, 23.14], [6.25, 3.19, 22.31], [8.46, 4.19, 22.27], [10.7, 2.64, 21.4], [7.73, 2.49, 20.57], [9.0, 0.36, 20.61], [9.57, 10.24, 31.71], [2.44, 8.07, 30.94], [1.36, 10.23, 30.94], [10.66, 8.05, 30.06], [8.47, 9.7, 29.23], [10.66, 10.79, 29.23], [1.9, 9.15, 28.35], [10.11, 9.15, 27.5], [0.26, 6.95, 27.5], [0.8, 0.38, 26.63], [0.8, 8.6, 25.79], [9.57, 7.5, 25.79], [9.56, 10.26, 24.91], [2.46, 8.03, 24.09], [1.34, 10.26, 24.1], [10.6, 8.03, 23.24], [8.54, 9.68, 22.36], [10.68, 10.81, 22.32], [1.82, 9.14, 21.76], [10.33, 9.22, 20.38], [0.27, 7.02, 20.64], [2.99, 1.48, 31.71], [6.82, 10.26, 30.94], [5.74, 1.47, 30.94], [4.09, 10.24, 30.06], [1.9, 0.93, 29.23], [4.09, 2.03, 29.23], [6.28, 0.38, 28.35], [3.54, 0.39, 27.5], [4.64, 9.14, 27.5], [5.19, 2.57, 26.63], [5.19, 10.79, 25.79], [2.99, 9.7, 25.79], [3.0, 1.49, 24.91], [6.85, 10.26, 24.05], [5.73, 1.48, 24.01], [4.12, 10.24, 23.19], [1.92, 1.01, 22.39], [4.09, 2.06, 22.27], [6.25, 0.26, 21.29], [3.53, 0.35, 20.66], [4.11, 9.02, 20.53], [5.19, 8.05, 31.71], [9.01, 5.88, 30.94], [7.93, 8.04, 30.94], [6.28, 5.86, 30.06], [4.09, 7.5, 29.23], [6.28, 8.6, 29.23], [8.47, 6.95, 28.35], [5.73, 6.96, 27.5], [6.83, 4.76, 27.5], [7.38, 9.15, 26.63], [7.38, 6.41, 25.79], [5.19, 5.31, 25.79], [5.19, 8.04, 24.9], [9.02, 5.85, 24.02], [7.91, 8.04, 24.05], [6.27, 5.88, 23.14], [4.11, 7.45, 22.33], [6.25, 8.66, 22.32], [8.53, 6.93, 21.4], [5.88, 7.18, 20.55], [6.88, 4.87, 20.54], [0.8, 5.86, 31.71], [4.63, 3.69, 30.94], [3.55, 5.85, 30.94], [1.9, 3.67, 30.06], [10.66, 5.31, 29.23], [1.9, 6.41, 29.23], [4.09, 4.76, 28.35], [1.35, 4.77, 27.5], [2.45, 2.57, 27.5], [2.99, 6.96, 26.63], [2.99, 4.22, 25.79], [0.8, 3.12, 25.79], [0.8, 5.84, 24.9], [4.63, 3.67, 24.04], [3.55, 5.84, 24.06], [1.91, 3.68, 23.14], [10.67, 5.29, 22.26], [1.89, 6.34, 22.37], [4.08, 4.72, 21.34], [1.31, 4.75, 20.35], [2.46, 2.58, 20.37]], "largest_force_eV_per_A": 0.206}, "notes_on_the_results": {"warnings": ["The joined cell has rearranged, moving an atom of Zn in NdZn by 1.7 Å, and another search could end elsewhere.", "Relaxation hadn't settled in the joined cell (0.21 eV/Å)."]}, "run_times": ["structure search with the learned potential PET-MAD and D3 (177 atoms): 319 s on 16 vCPUs (AMD EPYC).", "r²SCAN+rVV10 relaxation of a slab in our DFT code, 8 runs (72 to 177 atoms): 1,089 to 13,455 s each on 16 vCPUs (Intel Xeon).", "r²SCAN+rVV10 single point of a slab in our DFT code, 2 runs (177 atoms): 1,678 to 4,161 s each on 60 vCPUs (AMD EPYC, Intel Xeon).", "r²SCAN+rVV10 single point of a slab in our DFT code (72 atoms): 919 s on 16 vCPUs (Intel Xeon).", "r²SCAN+rVV10 relaxation of a slab in our DFT code, 3 runs (105 to 177 atoms): 253 to 2,134 s each on 16 vCPUs (Intel Xeon).", "r²SCAN+rVV10 single point of a slab in our DFT code, 3 runs (72 to 105 atoms): 321 to 541 s each on 16 vCPUs (Intel Xeon).", "r²SCAN+rVV10 single point of a slab in our DFT code (177 atoms): 674 s on 60 vCPUs (Intel Xeon)."]}